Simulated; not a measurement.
{"formula": "SrMg4Sn2", "space_group": "P4_2/mnm", "property": "dilute substitutional solute", "of": {"solute": "P"}, "method": {"name": "r²SCAN supercell, relaxed in a fixed cell and corrected for its strain", "program": "dft", "known_error": "In pure non-magnetic metals, plain r²SCAN missed 22 measured heats of solution by 0.13 eV on average and up to 0.5, 32 changes of volume by 0.6 Å³ and up to 3.8, with transition metals' the worst, and 18 bindings with a vacancy by 0.07 eV and up to 0.2, and all three heats at saturation were 0.3 to 0.7 eV too high; no compound was checked."}, "notes": ["One atom of P took the place of one of Sn or Mg or Sr in a supercell of 56 atoms that repeats every 12.6 Å, and the atoms were relaxed in the fixed cell. Each of three unlike sites was calculated.", "The values leave out spin–orbit coupling."], "caution": "Some of these results are doubtful; see the notes after them.", "structure": {"cell": {"a": 8.939, "c": 4.61}, "sites": [["Sr", "2a", 0, 0, 0], ["Mg", "8i", 0.1566, 0.5888, 0], ["Sn", "4f", 0.2862, 0.2862, 0]], "relaxed_in": "r²SCAN", "starting_structure": "a calculated one from the Alexandria database"}, "values": {"replaces": "Sn", "heat_of_solution_from_its_element_eV": -1.33, "chemical_potential_of_the_replaced_atom_for_that_heat_from_its_element_eV": -0.78, "heat_of_solution_at_saturation_eV": 0.94, "change_of_volume_Å3_per_solute_atom": -18.0}, "ground_state": {"method": "r²SCAN", "program": "dft", "energy_above_hull_meV_per_atom": 17, "magnetic_order": "none"}, "notes_on_the_results": {"notes": ["Its heat of solution on Sn is −1.33 eV, counted from black P (space group Cmce; measured enthalpies usually start from red P or else from white P, which lies higher), so dissolving it gives off heat. That is for the growth of the host that favours the solute most, with a chemical potential, counted from the element at 0 K, of −0.78 eV for Sn, in equilibrium with elemental Mg and solid Mg₂Sn from the Materials Project. The heat would be 0.13 eV on Mg and 1.63 eV on Sr, in the growth that favours each. At saturation the heat on Sn is 0.94 eV, with chemical potentials, counted from the elements at 0 K, of −2.28 eV for P and −0.78 eV for Sn, in equilibrium with elemental Mg, solid Mg₂Sn from the Materials Project, solid SrMgSn from the Materials Project and solid SrMg₂P₂ (structure by analogy). That heat depends on how stable solid SrMg₂P₂ really is, for which only a predicted structure was used. The higher the heat at saturation, the less dissolves.", "With the P on Sn, relaxing moves the nearest atoms: 6 Mg by 0.13 Å inwards. The P ends 0.19 Å off the site, and as nearest neighbours has 6 Mg at 2.76 to 2.87 Å. By the cell's stress and the host's bulk modulus, each atom of P would shrink the crystal by 18.0 Å³, or 69% of a mean atom's volume. For the fixed cell's strain, 0.02 eV has been taken off its energy there. For a large misfit, larger cells changed the heats by up to 0.2 eV in our three tests, and may change them by more. This state has no moments, and no run started with one on the solute.", "On Mg the P would change the volume by +1.5 Å³, ends 1.01 Å off the site, and has 5 Mg at 2.55 to 2.86 Å and 1 Sn at 2.78 Å. On Sr it would change the volume by +4.8 Å³, ends 1.66 Å off the site, and has 1 Sn at 2.61 Å and 4 Mg at 2.66 to 2.70 Å.", "No site between the atoms was calculated. Each cell was relaxed again after the P had been pushed 0.3 Å off its place, so that no symmetry could hold it. That lowered the cell's energy by 2.37 eV for the lone P on Sr, and the results above are for that form. A lower form may still have been missed. Zero-point motion and the entropy of vibrations are left out."]}, "run_times": {"this_property": ["Choice of a supercell: 2 s on 16 vCPUs (AMD EPYC).", "r²SCAN single point (14 atoms, 500 k-points): 34 s on 4 vCPUs (AMD EPYC 9R45).", "r²SCAN single point, 6 runs: from 25 s (14 atoms, 500 k-points) to 4.3 min (56 atoms, 5×5×5 k-mesh) on 16 vCPUs, summing to 13 min.", "r²SCAN relaxation in a fixed cell, 10 runs (56 atoms, 16 k-points): from 25 s (4 steps) to 3.4 min (14 steps) on 16 vCPUs, summing to 14 min.", "Together these used 7.2 vCPU-hours.", "Its runs, timed or not, include those on the perfect crystal, but not any shared ones behind its elements' energies and its competing phases."]}}